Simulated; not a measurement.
{"formula": "Ca(PF6)2", "space_group": "P-4m2", "property": "dielectric response", "method": {"name": "r²SCAN perturbation theory for the field, and r²SCAN+rVV10 finite displacements for the vibrations, at 0 K", "program": "dft", "known_error": "In our tests against measurements, in r²SCAN, electronic permittivities of main-group and closed-shell compounds were typically 4% too high (65 crystals)."}, "notes": ["The indices and the reflectance, at normal incidence, hold well below the gap and above the vibrations, and the polarisability is by Clausius and Mossotti's relation. A single permittivity is a mean over directions, and the single index and the reflectance follow from the mean electronic permittivity. The principal indices are listed lowest first, and the birefringence is their spread.", "Tensors have x along a and y in the plane of a and b, and a Born tensor is that of the atom at its site's listed position, with a row for each direction of the field. An element's sites are numbered in the structure's order.", "The listed frequencies are harmonic, at Γ and transverse, with each degenerate set given once, and a negative one is imaginary. Stability away from Γ wasn't calculated.", "The remaining notes are on the crystal's structure and ground state.", "The gap of a halide in r²SCAN+rVV10 is typically 25 to 35% too narrow, by our tests."], "caution": "Some of these results are doubtful; see the notes after them.", "structure": {"cell": {"a": 5.118, "c": 7.268}, "sites": [["Ca", "1a", 0, 0, 0], ["P", "2g", 0, 0.5, 0.2537], ["F", "2g", 0, 0.5, 0.0209], ["F", "2g", 0, 0.5, 0.4674], ["F", "8l", 0.2203, 0.2743, 0.2398]], "relaxed_in": "r²SCAN+rVV10", "starting_structure": "a calculated one, made by putting other elements into a structure from the Materials Project or the Crystallography Open Database and relaxing it with the learned potential PET-OMat"}, "values": {"static_permittivity": null, "electronic_permittivity": 1.86, "ionic_permittivity": null, "refractive_index": 1.36, "principal_refractive_indices": [1.361, 1.365, 1.365], "birefringence": 0.004, "reflectance_below_the_gap": 0.024, "electronic_polarisability_Å3_per_formula_unit": 10.1, "static_permittivity_tensor": null, "electronic_permittivity_tensor": [[1.86, 0, 0], [0, 1.86, 0], [0, 0, 1.85]], "born_charges_e": [{"site": "Ca", "mean": 2.33, "tensor": [[2.39, 0, 0], [0, 2.39, 0], [0, 0, 2.21]]}, {"site": "P", "mean": 3.75, "tensor": [[3.47, 0, 0], [0, 4.03, 0], [0, 0, 3.75]]}, {"site": "F1", "mean": -0.89, "tensor": [[-0.54, 0, 0], [0, -1.01, 0], [0, 0, -1.12]]}, {"site": "F2", "mean": -0.74, "tensor": [[-0.5, 0, 0], [0, -0.57, 0], [0, 0, -1.17]]}, {"site": "F3", "mean": -0.82, "tensor": [[-0.81, 0.25, 0], [0.27, -1.01, -0.14], [0, -0.13, -0.64]]}], "infrared_active_frequencies_cm-1": [-56, 75, 101, 156, 211, 294, 326, 461, 475, 476, 538, 549, 564, 565, 718, 818, 837, 901], "permittivity_that_each_adds": null, "other_optical_frequencies_cm-1": [-21, 17, 123, 310, 314, 474, 519, 562, 562, 563, 728, 932], "highest_polar_longitudinal_frequency_cm-1": 978}, "ground_state": {"method": "r²SCAN+rVV10", "program": "dft", "energy_above_hull_meV_per_atom": 21, "magnetic_order": "none"}, "notes_on_the_results": {"notes": ["The static permittivity is too unsure to count as a result. A vibration at Γ is imaginary, at 56i cm⁻¹, so in r²SCAN+rVV10 the crystal would distort, unless zero-point motion or heat holds it. The ions' response holds only at a minimum. Moving the atoms along the vibration at 56i cm⁻¹ would lower the space group to Pm or C2, or further, depending on how its components are combined. From the electrons and the real vibrations alone, the static permittivity would be 4.51 in the plane of a and b and 3.21 along c, with a mean of 4.08. That leaves out a polar vibration that came out imaginary or at zero, so a real crystal's value may be far higher for a field along that vibration's dipole.", "The lowest optical vibration's kinetic energy is 98% F, and the highest one's 52% P and 48% F.", "By site, the lowest vibration's kinetic energy is 48% F3, 28% F2 and 22% F1."]}, "run_times": {"this_property": ["r²SCAN+rVV10 finite-difference Γ-point phonons with their ground state (15 atoms, 64 k-points): 36 s on 16 vCPUs (AMD EPYC).", "r²SCAN DFPT permittivity and Born charges with their ground state (15 atoms, 64 k-points, further k-points of its own for the field's response): 10 s on 16 vCPUs (AMD EPYC).", "Together these used 12 vCPU-minutes."]}}